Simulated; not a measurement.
{"formula": "PrCo2Ge2", "space_group": "I4/mmm", "property": "electron–phonon coupling and superconductivity", "method": {"name": "An attempt at harmonic phonons and their coupling to the electrons by linear response in r²SCAN, without spin–orbit coupling, and then at the isotropic Eliashberg equations, with an assumed μ* of 0.13, the conventional value (arXiv:cond-mat/9604124), which we take at the phonons' root mean square energy", "program": "our DFT code", "known_error": "In our tests on 39 superconductors it gave 0.3 to 5.5 times the measured transition temperature, and typically 1.3 times, on 20 its λ was typically 1.5 times the value inferred from experiment, and a few metals that hardly superconduct, or don't, got transitions of up to 12 K, but no crystal in those tests has 4f moments."}, "notes": ["The 4f moments of Pr, which would break the pairs and could remove any transition, are left out.", "The remaining notes are on the crystal's structure and ground state.", "Pr is calculated as trivalent, with its 4f electrons held in the core, so their moment and levels are left out. Its PAW file is pslibrary's, regenerated with an added f projector that was set by agreement with VASP.", "r²SCAN can give a metal moments that are too large, or that the real one lacks, and can choose the wrong order."], "caution": "Some of these results are doubtful; see the notes after them.", "values": {"electron_phonon_coupling_lambda": null, "superconducting_temperature_without_4f_moments_K": null}, "structure": {"cell": {"a": 4.106, "c": 10.023}, "sites": [["Pr", "2a", 0, 0, 0], ["Co", "4d", 0, 0.5, 0.25], ["Ge", "4e", 0, 0, 0.3644]], "relaxed_in": "r²SCAN", "starting_structure": "a calculated one from the Materials Project"}, "ground_state": {"method": "r²SCAN", "program": "our DFT code", "energy_above_hull_meV_per_atom": 0, "magnetic_order_without_4f_moments": "antiferromagnetic"}, "notes_on_the_results": {"notes": ["No value is given. The ground state has moments, which a run in PBEsol didn't keep, and this calculation is of the crystal without them.", "The run's numbers follow all the same. They may be far off.", "Our DFT code relaxed the crystal again in r²SCAN, where its volume is 2.0% smaller and its cell's proportions change by 6%. Linear response gave its harmonic phonons and their coupling to the electrons, on a mesh that stands for a supercell 11 Å wide. The electrons' smearing of 0.4 eV, with which the phonons were calculated, can hide a weak charge-density wave. For the sums over the Fermi surface, the phonons and their coupling were interpolated onto a much denser mesh.", "Coupling: λ = 0.20, with 0.50 states per eV per atom at r²SCAN's Fermi level. The density of states is averaged over much less than 0.1 eV, and a mean over that range differs from it. The phonons that couple have a logarithmic mean of 16.8 meV and a root mean square of 20.0 meV, so λ⟨ω²⟩ = 80 meV². That product goes inversely as the mass of the atoms that move, so it weighs light atoms most, and compares the strength of scattering only between crystals of like masses. The highest phonon is 35.7 meV.", "Phonons under 16.6 meV give half of λ. By wavevector, the 44% of the zone that couples most strongly gives half. The three lowest of the 15 branches give 34%. By the atoms that move, Pr gives 0.06, Co gives 0.06 and Ge gives 0.08.", "Transition: the isotropic Eliashberg equations give none down to 0.1 K with an assumed repulsion of μ* = 0.13, or even 0.10.", "The coupling makes the electrons 1 + λ = 1.20 times as heavy, and with that their heat capacity over the temperature is γ = 7.06 mJ/(mol K²) per formula unit. The bands alone give a plasma energy of E = 3.9 eV and a Fermi speed of v = 0.44 × 10⁶ m/s, in the mean over directions. With no isotropic transition, no gap, penetration depth or coherence length is given.", "With an eighth of the points on the mesh for the Fermi surface, λ comes out within 1%. The full mesh's density of states is within 3% of the converged one. The phonons' own mesh wasn't refined. At q = (0.5, 0, 0.5) in the reciprocal axes of the cell that is given, where a distortion would double the primitive cell, the phonons are merely interpolated, so an instability there could be missed.", "The remaining notes are on the crystal's structure and ground state.", "In its magnetic order, a distortion strains the crystal by up to 1.2%, which is averaged out in the structure that is given."]}, "run_times": {"this_property": ["Our DFT code, r²SCAN single point, 2 runs (5 atoms): 3 s (128 k-points) and 10 s (1,125 k-points) on 4 vCPUs.", "Our DFT code, r²SCAN relaxation (5 atoms, 512 k-points, 5 steps): 8 s on 4 vCPUs (AMD EPYC).", "Our DFT code, r²SCAN DFPT electron–phonon coupling with its ground state, Boltzmann resistivity and Eliashberg equations (5 atoms, 432 k-points, 16-point q-mesh, 8,192-point fine k- and q-mesh): 96 min on 16 vCPUs (Intel Xeon).", "Together these used 26 vCPU-hours."]}}